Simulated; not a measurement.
{"formula": "V3Cu2", "space_group": "I4/mmm", "property": "electric field gradients and quadrupole couplings", "method": {"name": "r²SCAN", "program": "dft", "known_error": "In our tests on 74 crystals, none a known magnet or with a U, 83 quadrupole couplings lay typically 10% from the measured ones, but small ones can be far off, and in four salts with nearly degenerate d orbitals Fe's Mössbauer splittings were mostly 1.6 to 3 times too large."}, "notes": ["The gradients are for atoms at rest. Vzz is the tensor's principal value of largest size. A coupling is the size of eQVzz/h, for the isotope's tabulated quadrupole moment Q (Stone, IAEA, INDC(NDS)-0833, 2021). A site's number counts its element's sites in the structure's order.", "The gradients are those of the magnetic state, whose order, uneven filling of the orbitals or slight distortion can give a site a gradient or an asymmetry that the structure's symmetry forbids. Where it makes a site's atoms differ, the largest is given. An NQR line leaves out the hyperfine field of that order, which would split it.", "The remaining notes are on the crystal's structure and ground state.", "r²SCAN can give a metal moments that are too large, or that the real one lacks, and can choose the wrong order."], "caution": "Some of these results are doubtful; see the notes after them.", "values": {"sites": {"V1": {"Vzz_1e21_V_per_m2": 1.56, "asymmetry": 0.01, "isotope": "51V", "quadrupole_coupling_size_MHz": 1.97, "highest_NQR_line_MHz": 0.422}, "V2": {"Vzz_1e21_V_per_m2": 1.66, "asymmetry": 0.19, "isotope": "51V", "quadrupole_coupling_size_MHz": 2.08, "highest_NQR_line_MHz": 0.445}, "Cu": {"Vzz_1e21_V_per_m2": 0.34, "asymmetry": 0.36, "Vzz_axis": "at right angles to c", "isotope": "63Cu", "quadrupole_coupling_size_MHz": 1.79, "highest_NQR_line_MHz": 0.915}}}, "structure": {"cell": {"a": 3.024, "c": 13.973}, "sites": [["V", "2a", 0, 0, 0], ["V", "4e", 0, 0, 0.399], ["Cu", "4e", 0, 0, 0.2045]], "relaxed_in": "r²SCAN", "starting_structure": "a calculated one from the Open Quantum Materials Database"}, "ground_state": {"method": "r²SCAN", "program": "dft", "energy_above_hull_meV_per_atom": 0, "magnetic_order": "antiferromagnetic"}, "notes_on_the_results": {"notes": ["By Löwdin's projections, Cu's d orbitals hold 9.69 electrons, and dxy + dx²−y² − (dxz + dyz)/2 − dz² is −0.02, with z along the axis of Vzz. These counts move charge from anions to cations, so they compare only between sites with like neighbours, and to about 0.03 electron. A positive imbalance makes Vzz more positive, but uneven p orbitals, which aren't counted, often outweigh it.", "At V1 and V2, a coarser mesh of k-points may change the gradient by up to a quarter, or by 0.04 × 10²¹ V/m² where it is small."]}, "run_times": {"this_property": ["r²SCAN single point with electric field gradients, 2 runs (10 atoms, spin-polarised): 47 s (1,500 k-points) and 1.7 min (3,234 k-points) on 16 vCPUs (AMD EPYC).", "r²SCAN single point (10 atoms, 800 k-points, spin-polarised): 34 s on 16 vCPUs (AMD EPYC).", "Together these used 49 vCPU-minutes."]}}